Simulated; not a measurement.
{"formula": "AgAuCl4", "space_group": "C2/c", "property": "spin–orbit splittings at the band edges", "method": {"name": "r²SCAN with spin–orbit coupling", "program": "dft", "known_error": "In our tests on 11 semiconductors with no atom heavier than tellurium, r²SCAN's split-off energies were typically 5% under the measured ones (in Carrier and Wei, arXiv:cond-mat/0403409), while its gaps are usually too narrow, and its spin splittings have had only one test against measurement (Sakano et al., arXiv:1205.3005)."}, "notes": ["The bands, and so the gap, were made self-consistent with spin–orbit coupling, with no atom moved.", "The crystal has an inversion, which with time reversal keeps every level twofold, so no band's spins are split.", "Coordinates of k are in the reciprocal axes of the conventional cell.", "The remaining notes are on the crystal's structure and ground state.", "r²SCAN+rVV10 puts Cu's and Ag's filled d levels too high, so such a compound's gap is typically 1 to 2 eV too narrow, and can close."], "values": {"r²SCAN_gap_without_the_coupling_eV": 0.72, "r²SCAN_gap_with_the_coupling_eV": 0.76, "valence_top_at": "zone-boundary point k = (1, 0, 0)", "conduction_bottom_at": "zone-boundary point k = (1, 0, 0)", "valence_spin_splitting_meV": 0, "valence_spin_splitting_coefficient_α_eV_Å": 0, "conduction_spin_splitting_meV": 0, "conduction_spin_splitting_coefficient_α_eV_Å": 0}, "structure": {"cell": {"a": 12.405, "b": 4.024, "c": 13.041, "beta": 117.84}, "sites": [["Ag", "4e", 0, 0.4836, 0.25], ["Au", "4a", 0, 0, 0], ["Cl", "8f", 0.1206, 0.016, 0.4087], ["Cl", "8f", 0.1404, 0.3197, 0.6502]], "relaxed_in": "r²SCAN+rVV10", "starting_structure": "a measured one from the Crystallography Open Database"}, "ground_state": {"method": "r²SCAN+rVV10", "program": "dft", "energy_above_hull_meV_per_atom": 0, "magnetic_order": "none"}, "notes_on_the_results": {"notes": ["Without the coupling, neither edge is a threefold level that lies clear of the other bands, so no split-off energy is given."]}, "run_times": {"this_property": ["r²SCAN single point, 2 runs (12 atoms): 18 s (36 k-points) and 40 s (162 k-points) on 4 vCPUs (AMD EPYC).", "r²SCAN single point with band energies (12 atoms, 108 k-points, bands at 146 k-points): 13 s on 16 vCPUs (AMD EPYC).", "r²SCAN single point with band energies (12 atoms, 108 k-points, bands at 5 k-points): 27 s on 4 vCPUs (AMD EPYC).", "r²SCAN+SOC single point with band energies (12 atoms, 64 k-points, with a search for the band edges over many further k-points): 19 s on 16 vCPUs (AMD EPYC).", "Together these used 14 vCPU-minutes."]}}